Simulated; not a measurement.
{"formula": "NbS", "space_group": "P6_3/mmc", "property": "surface energy and work function", "of": {"face": "(1 0 -1 0)", "termination": "S, with 2 Nb at 0.95 Å beneath it as cut"}, "method": {"name": "r²SCAN on a slab", "program": "dft", "known_error": "In our r²SCAN tests, work functions were 0.2 eV too low on average and up to 0.7 (37 faces of 16 crystals), and five elements' mean surface energies within 21% of measurement; compounds' are untested."}, "notes": ["The surface stress is rough: in our test on one face of a metal, it went from 0.8 to 1.9 N/m with the mesh and the thickness.", "The cut breaks 18.3 Nb–Nb (3.30 Å) and 18.3 Nb–S (2.52 Å) bonds per nm², for the two new faces together.", "The slab is bare and stoichiometric. A learned potential (PET-OMat) chose its cut and starting positions, from which r²SCAN relaxed it. A reconstruction may have been missed, and no other thickness was tried."], "structure": {"cell": {"a": 3.299, "c": 6.624}, "sites": [["Nb", "2a", 0, 0, 0], ["S", "2c", "1/3", "2/3", 0.25]], "relaxed_in": "r²SCAN", "starting_structure": "a measured one from the Crystallography Open Database", "slab": {"atoms": 24, "thickness_A": 17.1, "surface_cell": {"a": 3.3, "b": 6.62, "gamma": 90.0}}}, "values": {"surface_energy_J_per_m2": 0.84, "work_function_eV": 4.07, "tensile_surface_stress_averaged_over_directions_N_per_m": -0.4, "outer_atoms_move_out_from_slab_middle_A": {"S": 0.04}}, "ground_state": {"method": "r²SCAN", "program": "dft", "energy_above_hull_meV_per_atom": 79, "magnetic_order": "none"}, "run_times": {"this_property": ["The learned potential PET-OMat, first guess at the structure, which DFT may not use (4 atoms): 9 s on 4 vCPUs (AMD EPYC).", "The learned potential PET-OMat, screening and relaxations of candidate slabs, 3 runs (at most 112 atoms): from 20 s (1 face) to 2.0 min (13 faces) on 16 vCPUs (AMD EPYC), summing to 3.1 min.", "r²SCAN relaxation in a fixed cell, 4 runs (cell with vacuum): from 21 s (24 atoms, 66 k-points, 6 steps) to 57 s (24 atoms, 55 k-points, 7 steps) on 16 vCPUs (AMD EPYC), summing to 2.5 min.", "r²SCAN single point, 5 runs: from 9 s (8 atoms, 1,700 k-points) to 48 s (48 atoms, 68 k-points, cell with vacuum) on 16 vCPUs (AMD EPYC), summing to 2.4 min.", "r²SCAN single point, 3 runs: from 25 s (4 atoms, 3,519 k-points) to 65 s (8 atoms, 1,700 k-points) on 4 vCPUs (AMD EPYC), summing to 2.2 min.", "Together these used 2.3 vCPU-hours.", "These runs were for 4 cuts of its faces together."]}}